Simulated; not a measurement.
{"formula": "CuSe", "space_group": "P6_3/mmc", "property": "electron–phonon coupling and superconductivity", "method": {"name": "An attempt at harmonic phonons and their coupling to the electrons by linear response in r²SCAN, without spin–orbit coupling", "program": "dft", "known_error": "In our tests, several metals that have been made had an imaginary phonon in PBEsol, and of the 48 that didn't, three had one in r²SCAN."}, "structure": {"cell": {"a": 3.985, "c": 17.351}, "sites": [["Cu", "2c", "1/3", "2/3", 0.25], ["Cu", "4f", "1/3", "2/3", 0.6077], ["Se", "2d", "1/3", "2/3", 0.75], ["Se", "4e", 0, 0, 0.0693]], "relaxed_in": "r²SCAN", "starting_structure": "a calculated one from the Materials Project"}, "values": {"electron_phonon_coupling_lambda": null, "superconducting_temperature_K": null}, "ground_state": {"method": "r²SCAN", "program": "dft", "energy_above_hull_meV_per_atom": 22, "magnetic_order": "none"}, "notes_on_the_results": {"notes": ["No value is given. In r²SCAN it has an imaginary harmonic phonon, of 5.5i meV at Γ. The crystal may distort, or be held by its atoms' own motion, or the functional may be wrong. In that phonon, Cu has 92% of the atoms' mean square displacement. That displacement is 100% along c. Of the mean square motion between Cu and its nearest neighbours (Se), nearly all is across the bonds.", "The remaining notes are on the crystal's structure and ground state.", "The crystal lies 22 meV per atom above another structure of this formula, one from our own calculations in space group P-3m1."]}, "run_times": {"this_property": ["r²SCAN single point, 2 runs (12 atoms): 11 s (72 k-points) and 13 s (441 k-points) on 4 vCPUs (AMD EPYC).", "r²SCAN relaxation (12 atoms, 300 k-points, 5 steps): 23 s on 4 vCPUs (Intel Xeon 6975P-C).", "r²SCAN DFPT electron–phonon coupling with its ground state, Boltzmann resistivity and Eliashberg equations, stopped early after an imaginary phonon (12 atoms, 243 k-points, 9-point q-mesh): 3.0 min on 60 vCPUs (Intel Xeon).", "Together these used 3.1 vCPU-hours."]}}